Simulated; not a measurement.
{"step": "CH3C(O)C(CH)CH2* + O* → CH2C(CH)C(CH2)O* + OH*", "face": "Ru(10-11)", "about": "Part of a network of reactions for the thermal atomic layer deposition of Ru on itself. The slab was cut from the crystal at rev-vdW-DF2's lattice (a = 2.711, c = 4.276 Å), and is 6.5 Å thick, with its lowest 50% of atoms held. In rev-vdW-DF2 its surface energy is 10% above that of the lowest face that was tried, (0001). In rev-vdW-DF2's tests of this slab with Cl, CO and an adatom, a finer k-mesh than the energies' moved an energy of adsorption by up to 0.02 eV (1.0%), a wider cell (where the site was the same) by 0.008 eV (0.4%), and more held layers by 0.09 eV (4.8%), where the percentages are of those energies' mean size.", "method": "Plane-wave PAW DFT in our DFT code. rev-vdW-DF2 made the structures and vibrations, from starts that learned potentials proposed, and r²SCAN+rVV10, optB88-vdW and RPBE are single points on those structures. optB88-vdW is close kin to rev-vdW-DF2, so their agreement shows little, and RPBE has no dispersion, so it binds large fragments too weakly. A star marks what is adsorbed. Each fragment is alone in its cell on a clean face, where a film that grows is crowded and rough. Energies are electronic, with no zero-point energy unless they say so. The slab is Ru56, with its lowest 28 atoms held, in a cell of 0.93 nm² by 25 Å, with a dipole correction. Its k-mesh is 2×2 shifted for structures and 3×3 for energies, which are extrapolated from a Gaussian smearing of 0.2 eV. Each energy had a search for lower electronic states. rev-vdW-DF2's also tested for a magnet, and the other methods have spin only where it found one. Wavenumbers are with the slab held still, so by the reduced mass the stretch of a bond to one of its atoms is too low, by up to about half where that atom is much the lighter. Reactants and products are each at their lowest found, and apart, from runs that aren't among those timed here. Atoms count as bonded within 1.22 times the sum of their covalent radii plus 0.1 Å, and hollows of different stacking aren't told apart.", "search": "The learned potential PET-MAD began 18 scans and 40 guesses with the bonds half made, and refined the lowest, which it also tried at 24 other places. Another learned potential climbed from 32 copies of the lowest tops. DFT tried 4 of the lowest paths, and a lower one may exist. Moves between sites and conformers are taken to be faster than the step. One calculator jumped between all these structures, which is the likely cause of any warning on its trajectory's energy.", "known_errors": ["Against 15 barriers of small molecules on Ru, Rh, Ir and NiAl, derived from measurements (three are those of functionals that match molecular beams, one of them RPBE), the mean absolute error was 0.41 eV (46% of the mean size) in rev-vdW-DF2, 0.50 (55%) in r²SCAN+rVV10, 0.35 (39%) in optB88-vdW and 0.16 (18%) in RPBE. On average rev-vdW-DF2 put the 7 from the gas 0.56 eV (77%) too low, the 5 splittings on the surface 0.29 eV (31%) too low and the 3 recombinations 0.28 eV (22%) too high. In rev-vdW-DF2, 29 differences between them of over 0.2 eV (0.87 on average) were 58% off, and 86% had the right sign. So rev-vdW-DF2 missed our pass mark (0.2 eV and 25%, with differences under 50% off and 85% right in sign). RPBE met it. Trends between faces are barely tested. No measured case had a halogen, a precursor or a large ligand, or was on Mo or a silicide.", "A random 162 steps were searched again on PET-MAD alone, about three times as hard and from another seed. In rev-vdW-DF2 its top was over 0.1 eV lower (about 14% of a typical barrier) in 24, and that much higher in 11. Only 10 of the lower ones were converged saddles that lead to the products, and those were at most 0.5 eV lower.", "As a test of the program alone, VASP made r²SCAN+rVV10 single points on the same structures for 1099 steps of smaller fragments without spin. Its barriers differed from our DFT code's by a mean 0.004 eV (0.6% of their mean size), and by at most 0.03."], "outcome": "The top is a saddle that was converged on DFT's forces, with a negative curvature along its mode. DFT relaxations from its two sides gave the structures before and after it. Those could stop at 0.05 eV/Å, so either may be a shelf and no true minimum.", "top_above_the_reactants_eV": {"rev-vdW-DF2": 1.34, "r²SCAN+rVV10": 1.38, "optB88-vdW": 1.28, "RPBE": 1.25, "range": "0.13 eV, 10% of their mean size (0.10 eV without RPBE)"}, "reaction_energy_eV": {"rev-vdW-DF2": 0.36, "r²SCAN+rVV10": 0.2, "optB88-vdW": 0.39, "RPBE": 0.45, "range": "0.25 eV, 71% of their mean size (0.19 eV without RPBE)", "signs": "agree"}, "rates": {"about": "By transition-state theory, at kT/h over the highest in free energy of the top and the two sides, with no tunnelling, diffusion or count of equivalent paths. Where two fragments meet, a constant is per site, and is to be multiplied by both coverages. The adsorbate's atoms vibrate harmonically on a rigid slab, with imaginary modes and those under 50 cm⁻¹ raised to that, which understates the entropy of what is loosely bound.", "°C": [200, 300, 400], "forward": {"rev-vdW-DF2_zero_point_change_to_the_top_eV": -0.12, "rev-vdW-DF2_prefactor_over_the_top_at_300_°C_per_s": "6.4e+12", "log10_rate_constant_per_s": {"rev-vdW-DF2": [-0.2, 2.1, 3.7], "r²SCAN+rVV10": [-0.6, 1.7, 3.4], "optB88-vdW": [0.5, 2.6, 4.2], "RPBE": [0.8, 2.9, 4.4], "range": [1.4, 1.2, 1.0], "range_without_RPBE": [1.1, 0.9, 0.8]}}, "backward": {"rev-vdW-DF2_zero_point_change_to_the_top_eV": -0.12, "rev-vdW-DF2_prefactor_over_the_top_at_300_°C_per_s": "7.1e+12", "log10_rate_constant_per_s": {"rev-vdW-DF2": [3.7, 5.3, 6.4], "r²SCAN+rVV10": [1.6, 3.5, 4.9], "optB88-vdW": [4.7, 6.1, 7.1], "RPBE": [5.7, 6.9, 7.8], "range": [4.1, 3.4, 2.9], "range_without_RPBE": [3.1, 2.6, 2.2]}}}, "in_rev-vdW-DF2": {"apart": {"CH3C(O)C(CH)CH2*": "C to 2 Ru (×2); C to 1 Ru (×2); O to 2 Ru", "O*": "O to 3 Ru", "CH2C(CH)C(CH2)O*": "C to 3 Ru; C to 1 Ru (×3); O to 2 Ru", "OH*": "O to 3 Ru"}, "along_the_path": {"before": {"eV_against_the_top_on_the_structures_mesh": -0.9, "parting_C8–H10_Å": 1.11, "forming_H10–O13_Å": 2.3, "bonded": "C to 2 Ru (×2); C to 1 Ru; O to 1 Ru; O to 3 Ru"}, "top": {"eV_against_the_top_on_the_structures_mesh": 0.0, "parting_C8–H10_Å": 1.58, "forming_H10–O13_Å": 1.12, "bonded": "C to 2 Ru; C to 1 Ru (×2); O to 1 Ru; O to 3 Ru"}, "after": {"eV_against_the_top_on_the_structures_mesh": -0.05, "parting_C8–H10_Å": 2.23, "forming_H10–O13_Å": 1.0, "bonded": "C to 2 Ru (×2); C to 1 Ru; O to 1 Ru; O to 3 Ru"}}, "at_the_top": {"bonds_to_the_slab_Å": {"C1–Ru(s)": [2.02, 2.19], "C3–Ru(s)": [2.26], "C4–Ru(s)": [2.14], "O12–Ru(s)": [2.04], "O13–Ru(s)": [2.08, 2.1, 2.25]}, "own_bonds_Å": {"C1–C3": 1.43, "C3–C4": 1.48, "C3–C7": 1.5, "C7–C8": 1.4, "C7–O12": 1.31}, "bader_charge_e": -1.53, "bader_charges_e": {"C1": -0.32, "C3": -0.09, "C4": -0.2, "C7": 0.66, "C8": -0.16, "O12": -1.06, "O13": -1.01}, "work_function_eV": {"clean": 5.2, "with_it": 4.78}, "d_band_centre_of_the_bonded_atoms_when_clean_eV": -1.38, "largest_move_of_a_slab_atom_Å": 0.12, "wavenumbers_cm-1": "637i 97 151 156 217 275 281 300 329 386 437 458 511 537 559 603 641 650 669 739 757 908 954 979 1011 1064 1113 1159 1230 1255 1300 1340 1381 1533 2575 2988 3002 3033 3125", "structure_Å": "C1 0.00 0.00 1.52; H2 0.09 0.95 2.06; C3 0.93 -1.03 1.84; C4 0.58 -2.47 1.70; H5 -0.52 -2.61 1.96; H6 1.15 -3.16 2.34; C7 2.24 -0.66 2.48; C8 2.36 0.44 3.33; H9 3.33 0.58 3.81; H10 2.43 1.61 2.27; H11 1.47 0.78 3.88; O12 3.29 -1.34 2.09; O13 2.57 2.32 1.41; Ru(s) 1.25 -0.26 -0.25; Ru(s) -1.42 -0.20 0.10; Ru(s) 1.26 -2.96 -0.26; Ru(s) 3.58 -1.61 0.08; Ru(s) 1.30 2.47 -0.26; Ru(s) 3.52 3.82 0.03; Ru(s) 3.55 1.16 -0.01"}}, "run_times": ["a search for a fragment's poses with the learned potential PET-MAD (68 atoms): 698 s on 16 vCPUs (Intel Xeon).", "a search for a step's saddles with the learned potential PET-MAD (69 atoms): 771 s on 16 vCPUs (Intel Xeon).", "rev-vdW-DF2 search for a saddle and its ends in our DFT code, with the learned potential PET-MAD choosing the steps, 2 runs (69 atoms): 607 to 967 s each on 16 vCPUs (AMD EPYC, Intel Xeon).", "rev-vdW-DF2 relaxation of a slab in our DFT code (56 atoms): 27 s on 16 vCPUs (AMD EPYC).", "rev-vdW-DF2 single point on a slab in our DFT code, with a search for lower electronic states, 3 runs (56 to 69 atoms): 19 to 386 s each on 16 vCPUs (AMD EPYC).", "r²SCAN+rVV10 single point on a slab in our DFT code, with a search for lower electronic states, 2 runs (56 to 69 atoms): 107 to 189 s each on 16 vCPUs (AMD EPYC).", "optB88-vdW single point on a slab in our DFT code, with a search for lower electronic states, 2 runs (56 to 69 atoms): 68 to 73 s each on 16 vCPUs (AMD EPYC, Intel Xeon).", "RPBE single point on a slab in our DFT code, with a search for lower electronic states, 2 runs (56 to 69 atoms): 29 to 131 s each on 16 vCPUs (AMD EPYC, Intel Xeon).", "searches for saddles and their ends with a learned potential, and not DFT (69 atoms): 14 s on one shared H100.", "rev-vdW-DF2 force constants of an adsorbate by finite differences in our DFT code, 3 runs (69 atoms): 259 to 1,298 s each on 16 vCPUs (AMD EPYC, Intel Xeon)."]}